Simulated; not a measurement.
{"what": "Decomposition of Si3H8 in the gas", "formula": "Si3H8", "about": "The first step by which one uncharged molecule falls into two, in the gas, which competes with atomic layer deposition. Routes of several steps, chains of radicals, reactions between molecules and those on surfaces weren't searched, and any of them can be far faster. The molecule is a precursor, a co-reactant or a possible by-product of a cycle that deposits a conductor, and may never have been made. Formulas show which atoms are joined, and no multiple bonds.", "method": {"program": "The DFT code, in Gaussian basis sets, with all electrons and scalar relativity (X2C), but for the values that are marked as in plane waves.", "search": "The learned potential OrbMol-v2 searched each species' shapes, conformers and spins. It also ranked the breaking of every bond outside a ring, and the usual eliminations, in which an atom or group moves through a ring of up to six to another that then leaves. It sought the saddles of up to six with low products. DFT followed the loss of each ligand from a metal, and what the potential found likeliest of the rest. Retro-ene steps, those that break two bonds of a ring, and most within one alkyl group weren't searched.", "structures": "The lowest few forms of each low spin, and the saddles, were relaxed in PBE0-D3(BJ), which also gave the harmonic vibrations. That used x2c-TZVPPall on C and H, and the energies' basis on other atoms.", "energies": "Single points on those structures, each with a search for lower electronic states, in x2c-TZVPPall (quadruple zeta from K on) with added diffuse functions, and with no counterpoise correction. Open shells are unrestricted, and so is a singlet where that lowers it. Each species has the spin that is lowest in ωB97M-V, which is the main method, and a saddle has the molecule's. ωB97M(2) is a double hybrid, which can fail badly for a partly filled d shell.", "CCSD(T)": "On restricted Hartree–Fock orbitals, in x2c-TZVPPall, plus MP2's change on going to x2c-QZVPPall with added diffuse functions. Hf to Hg instead have cc-pwCVTZ-PP and cc-pwCVQZ-PP, with core potentials. The valence is correlated, with any shells just under it. It isn't extrapolated to a complete basis.", "plane_waves": "Four functionals that are used on metals' surfaces are shown for comparison, and enter no rate. They are PAW single points on the same structures and spins, with 10 Å or more between periodic images, and cutoffs centred on 510 or 570 eV. RPBE has no dispersion, and optB88-vdW is close kin to rev-vdW-DF2, so their agreement shows little.", "thermal_terms": "An ideal gas of rigid rotors with unscaled harmonic vibrations, in one conformer. The entropy of modes under about 100 cm⁻¹ is damped by Grimme's formula. All the methods share these terms, and the spin–orbit shift.", "charges_and_bond_orders": "Intrinsic charges come from the DFT code's own form of intrinsic atomic orbitals, and bond orders are Wiberg–Mayer indices in similar orbitals.", "rates": "A channel with a saddle has transition-state theory's rate, with no tunnelling. One without is a rough ceiling, as no path was calculated: the equilibrium constant, times the rate at which its products would rejoin at every collision of hard spheres 5 Å across. That ceiling and kT/h cap every channel. A barrier to rejoining, a change of spin or the need to line up can make the real rate lower by powers of ten. Each is then slowed to 100 Pa of N2 by Lindemann and Hinshelwood's formula, with strong collisions and harmonic states. They're forward rates alone, and an error of 10 kJ/mol changes one 8-fold at 300 °C. The shared entropies' error can be tenfold too, and isn't in the spread."}, "check_against_measurements": "On 16 measured enthalpies of reductive elimination (of H2, CH4, SiH4 or a halogen, mostly from groups 13 and 14), ωB97M-V is off by a mean of 11 kJ/mol (3.7%), and passes the marks that were set beforehand. A check on 9 measured activation energies (of β-hydride elimination from alkyls of B, Al and Ga, and of the decay of SiH4, Si2H6 and GeH4) missed its marks, as only 5 gave a saddle in PBE0. With ωB97M-V added for such saddles, 9 of the same cases give one, and ωB97M-V is off by a mean of 10 kJ/mol (6.3%), and most on Si2H6, whose saddle lies under its products. Its changes between like molecules are 83% off, and too few are clear for a verdict. On 36 measured main-group bond enthalpies (nearly all to H, halogens or alkyls, and none of them to Ga or In), ωB97M-V is off by a mean of 10 kJ/mol (3.1%), and passes the marks that were set beforehand. Against 5 measured rates of silanes' and aluminium alkyls' eliminations at high pressure, the rates were off by a mean factor of 18.1 in ωB97M-V, 19.8 in PBE0-D3(BJ) and 86.0 in r²SCAN-D4. As free-energy barriers, in ωB97M-V, 8 differences between them of over 0.2 eV (0.68 on average) were 29% off, and 100% had the right sign. So ωB97M-V missed our pass mark (tenfold, with differences under 50% off and 85% right in sign). No transition metal's rate was checked, nor the slowing at low pressure.", "searched": {"starts_of_the_molecule": 16, "channels_ranked_by_the_learned_potential": 9, "saddles_sought": 6, "saddles_that_it_found": 6}, "doubts": ["Some of these results are doubtful; see the notes after them."], "channels": [{"reaction": "Si3H8 → SiH3SiH + SiH4", "how": "an elimination", "products_less_the_molecule": {"enthalpy_at_298_K_kJ_per_mol": {"ωB97M-V": 218.8, "PBE0-D3(BJ)": 247.0, "r²SCAN-D4": 246.2, "ωB97M(2)": 223.4, "CCSD(T)": 224.1}, "agreement": "They agree on its sign, and span 28 kJ/mol, or 13% of ωB97M-V's.", "the_same_in_plane_waves": {"rev-vdW-DF2": 222.9, "r²SCAN+rVV10": 246.0, "optB88-vdW": 221.4, "RPBE": 213.5}, "PBE0-D3(BJ)_entropy_at_298_K_and_1_bar_J_per_mol_K": 147}, "saddle": "The learned potential found a saddle, but neither PBE0-D3(BJ) nor ωB97M-V gave one from it that joins these. It's counted at its ceiling, as such a step's reverse often has no barrier.", "ceiling_on_the_forward_rate_at_300_°C": {"log10_per_s_in_100_Pa_of_N2": {"ωB97M-V": -2.4, "PBE0-D3(BJ)": -4.9, "r²SCAN-D4": -4.8, "ωB97M(2)": -2.8, "CCSD(T)": -2.8}, "in_ωB97M-V": {"at_high_pressure": {"log10_per_s": -2.3, "Arrhenius_energy_kJ_per_mol": 216, "log10_of_the_prefactor_per_s": 17.4}, "log10_of_the_share_of_10_Pa_of_this_reactant_that_this_step_alone_would_split_at_equilibrium": -4.1}}}, {"reaction": "Si3H8 → Si2H6 + SiH2", "how": "H and Si join and leave the same Si", "products_less_the_molecule": {"enthalpy_at_298_K_kJ_per_mol": {"ωB97M-V": 222.8, "PBE0-D3(BJ)": 252.2, "r²SCAN-D4": 254.2, "ωB97M(2)": 227.5, "CCSD(T)": 227.7}, "agreement": "They agree on its sign, and span 31 kJ/mol, or 14% of ωB97M-V's.", "the_same_in_plane_waves": {"rev-vdW-DF2": 229.1, "r²SCAN+rVV10": 254.0, "optB88-vdW": 227.2, "RPBE": 220.5}, "PBE0-D3(BJ)_entropy_at_298_K_and_1_bar_J_per_mol_K": 139}, "saddle": {"notes": "It's the lowest of 40 tries with the learned potential, refined in ωB97M-V. It was followed downhill to both sides in ωB97M-V. PBE0-D3(BJ) gave no saddle, so for this barrier the molecule's structure and vibrations are ωB97M-V's too. In ωB97M-V's enthalpy it lies below the separate products.", "over_the_molecule": {"enthalpy_at_298_K_kJ_per_mol": {"ωB97M-V": 169.5, "PBE0-D3(BJ)": 166.9, "r²SCAN-D4": 165.0, "ωB97M(2)": 176.1, "CCSD(T)": 176.4}, "agreement": "They agree on its sign, and span 11 kJ/mol, or 7% of ωB97M-V's.", "the_same_in_plane_waves": {"rev-vdW-DF2": 155.9, "r²SCAN+rVV10": 163.9, "optB88-vdW": 159.9, "RPBE": 158.1}, "ωB97M-V_entropy_at_298_K_and_1_bar_J_per_mol_K": 2}, "in_ωB97M-V": {"imaginary_wavenumber_cm⁻¹": 291, "breaking": [{"bond": "Si–H", "length_Å": 1.648, "PBE0_order": 0.61}, {"bond": "Si–Si", "length_Å": 2.412, "PBE0_order": 0.65}], "forming": [{"bond": "Si–H", "length_Å": 1.718, "PBE0_order": 0.38}], "atoms_Å": "Si 0.000 0.000 0.000; H -1.212 -0.040 0.865; H -0.334 1.609 -0.130; H -0.525 -0.069 -1.392; Si 1.247 2.027 0.396; H 2.207 1.938 -0.719; H 0.727 3.417 0.416; Si 2.077 1.426 2.485; H 0.935 0.976 3.306; H 3.016 0.307 2.284; H 2.756 2.544 3.177"}}, "ceiling_on_the_forward_rate_at_300_°C": {"log10_per_s_in_100_Pa_of_N2": {"ωB97M-V": -3.0, "PBE0-D3(BJ)": -5.7, "r²SCAN-D4": -5.9, "ωB97M(2)": -3.5, "CCSD(T)": -3.5}, "in_ωB97M-V": {"at_high_pressure": {"log10_per_s": -3.0, "Arrhenius_energy_kJ_per_mol": 222, "log10_of_the_prefactor_per_s": 17.2}, "log10_of_the_share_of_10_Pa_of_this_reactant_that_this_step_alone_would_split_at_equilibrium": -4.5}}}, {"reaction": "Si3H8 → SiH3SiSiH3 + H2", "how": "H and H join and leave the same Si", "products_less_the_molecule": {"enthalpy_at_298_K_kJ_per_mol": {"ωB97M-V": 223.6, "PBE0-D3(BJ)": 236.8, "r²SCAN-D4": 237.7, "ωB97M(2)": 229.3, "CCSD(T)": 226.9}, "agreement": "They agree on its sign, and span 14 kJ/mol, or 6% of ωB97M-V's.", "the_same_in_plane_waves": {"rev-vdW-DF2": 213.5, "r²SCAN+rVV10": 237.6, "optB88-vdW": 214.3, "RPBE": 208.8}, "PBE0-D3(BJ)_entropy_at_298_K_and_1_bar_J_per_mol_K": 127}, "saddle": {"notes": "It's the lowest of 16 tries with the learned potential, refined in PBE0-D3(BJ). It was followed downhill to both sides in PBE0-D3(BJ). In ωB97M-V's enthalpy it lies below the separate products.", "over_the_molecule": {"enthalpy_at_298_K_kJ_per_mol": {"ωB97M-V": 195.1, "PBE0-D3(BJ)": 189.6, "r²SCAN-D4": 188.5, "ωB97M(2)": 201.9, "CCSD(T)": 201.9}, "agreement": "They agree on its sign, and span 13 kJ/mol, or 7% of ωB97M-V's.", "the_same_in_plane_waves": {"rev-vdW-DF2": 180.0, "r²SCAN+rVV10": 187.7, "optB88-vdW": 186.5, "RPBE": 179.8}, "PBE0-D3(BJ)_entropy_at_298_K_and_1_bar_J_per_mol_K": 5}, "in_PBE0-D3(BJ)": {"imaginary_wavenumber_cm⁻¹": 619, "breaking": [{"bond": "Si–H", "length_Å": 1.576, "PBE0_order": 0.62}, {"bond": "Si–H", "length_Å": 1.656, "PBE0_order": 0.63}], "forming": [{"bond": "H–H", "length_Å": 1.019, "PBE0_order": 0.31}], "atoms_Å": "Si 0.000 0.000 0.000; H 0.558 -1.338 0.329; H -1.431 -0.005 0.404; H 0.062 0.205 -1.472; Si 1.083 1.794 1.067; H 2.295 1.208 0.104; H 2.112 2.198 -0.057; Si 2.558 0.907 2.669; H 2.043 1.230 4.027; H 2.724 -0.569 2.598; H 3.888 1.555 2.513"}}, "forward_rate_at_300_°C": {"log10_per_s_in_100_Pa_of_N2": {"ωB97M-V": -4.5, "PBE0-D3(BJ)": -4.3, "r²SCAN-D4": -4.4, "ωB97M(2)": -5.1, "CCSD(T)": -5.1}, "in_ωB97M-V": {"at_high_pressure": {"log10_per_s": -4.5, "Arrhenius_energy_kJ_per_mol": 198, "log10_of_the_prefactor_per_s": 13.5}, "log10_of_the_share_of_10_Pa_of_this_reactant_that_this_step_alone_would_split_at_equilibrium": -4.7}}}, {"reaction": "Si3H8 → SiH3SiH2 + SiH3", "how": "a covalent bond breaks", "products_less_the_molecule": {"enthalpy_at_298_K_kJ_per_mol": {"ωB97M-V": 316.8, "PBE0-D3(BJ)": 305.3, "r²SCAN-D4": 290.9, "ωB97M(2)": 315.4, "CCSD(T)": 311.1}, "agreement": "They agree on its sign, and span 26 kJ/mol, or 8% of ωB97M-V's.", "the_same_in_plane_waves": {"rev-vdW-DF2": 295.3, "r²SCAN+rVV10": 290.4, "optB88-vdW": 294.6, "RPBE": 275.6}, "PBE0-D3(BJ)_entropy_at_298_K_and_1_bar_J_per_mol_K": 166}, "ceiling_on_the_forward_rate_at_300_°C": {"log10_per_s_in_100_Pa_of_N2": {"ωB97M-V": -10.2, "PBE0-D3(BJ)": -9.1, "r²SCAN-D4": -7.8, "ωB97M(2)": -10.0, "CCSD(T)": -9.6}, "in_ωB97M-V": {"at_high_pressure": {"log10_per_s": -10.2, "Arrhenius_energy_kJ_per_mol": 316, "log10_of_the_prefactor_per_s": 18.6}, "log10_of_the_share_of_10_Pa_of_this_reactant_that_this_step_alone_would_split_at_equilibrium": -8.0}}}, {"reaction": "Si3H8 → SiH3SiHSiH3 + H", "how": "a covalent bond breaks", "products_less_the_molecule": {"enthalpy_at_298_K_kJ_per_mol": {"ωB97M-V": 363.5, "PBE0-D3(BJ)": 343.6, "r²SCAN-D4": 343.6, "ωB97M(2)": 363.9, "CCSD(T)": 361.0}, "agreement": "They agree on its sign, and span 20 kJ/mol, or 6% of ωB97M-V's.", "the_same_in_plane_waves": {"rev-vdW-DF2": 355.3, "r²SCAN+rVV10": 343.3, "optB88-vdW": 354.9, "RPBE": 332.3}, "PBE0-D3(BJ)_entropy_at_298_K_and_1_bar_J_per_mol_K": 124}, "ceiling_on_the_forward_rate_at_300_°C": {"log10_per_s_in_100_Pa_of_N2": {"ωB97M-V": -16.0, "PBE0-D3(BJ)": -14.2, "r²SCAN-D4": -14.2, "ωB97M(2)": -16.1, "CCSD(T)": -15.8}, "in_ωB97M-V": {"at_high_pressure": {"log10_per_s": -16.0, "Arrhenius_energy_kJ_per_mol": 363, "log10_of_the_prefactor_per_s": 17.1}, "log10_of_the_share_of_10_Pa_of_this_reactant_that_this_step_alone_would_split_at_equilibrium": -11.3}}}], "these_channels_together": {"conditions": "10 Pa of the vapour in 100 Pa of N2. In ωB97M-V at 300 °C the fastest is Si3H8 → SiH3SiH + SiH4, which has only a ceiling. It's for single molecules, with no oligomer counted.", "fastest_of_them_at_300_°C": {"ωB97M-V": "Si3H8 → SiH3SiH + SiH4", "PBE0-D3(BJ)": "Si3H8 → SiH3SiSiH3 + H2", "r²SCAN-D4": "Si3H8 → SiH3SiSiH3 + H2", "ωB97M(2)": "Si3H8 → SiH3SiH + SiH4", "CCSD(T)": "Si3H8 → SiH3SiH + SiH4"}, "log10_of_the_ceiling_on_the_forward_rate_per_s": {"100 °C": {"ωB97M-V": -12.9, "PBE0-D3(BJ)": -15.9, "r²SCAN-D4": -16.0, "ωB97M(2)": -13.5, "CCSD(T)": -13.6}, "200 °C": {"ωB97M-V": -6.4, "PBE0-D3(BJ)": -8.8, "r²SCAN-D4": -8.9, "ωB97M(2)": -6.9, "CCSD(T)": -7.0}, "300 °C": {"ωB97M-V": -2.3, "PBE0-D3(BJ)": -4.2, "r²SCAN-D4": -4.2, "ωB97M(2)": -2.7, "CCSD(T)": -2.7}, "400 °C": {"ωB97M-V": 0.6, "PBE0-D3(BJ)": -1.2, "r²SCAN-D4": -1.1, "ωB97M(2)": 0.3, "CCSD(T)": 0.2}}, "spread_across_methods_in_powers_of_ten": {"100 °C": 3.1, "200 °C": 2.5, "300 °C": 2.0, "400 °C": 1.8}, "°C_at_which_the_ceiling_on_the_forward_rate_reaches_0.01_per_s": {"ωB97M-V": 310, "PBE0-D3(BJ)": 370, "r²SCAN-D4": 365, "ωB97M(2)": 320, "CCSD(T)": 320}, "°C_at_which_Si3H8 → SiH3SiH + SiH4_alone_would_split_1%_of_10_Pa_of_its_reactant_at_equilibrium": {"ωB97M-V": 455, "PBE0-D3(BJ)": 550, "r²SCAN-D4": 545, "ωB97M(2)": 470, "CCSD(T)": 470}}, "species": [{"species": "Si3H8", "spin_in_ωB97M-V": "singlet", "in_PBE0-D3(BJ)": {"bond_lengths_Å": {"Si–H": [1.49], "Si–Si": [2.34]}, "dipole_moment_D": 0.09, "highest_filled_level_eV": -8.02, "orbital_gap_eV": 7.62, "zero_point_energy_kJ_per_mol": 173.0, "entropy_at_298_K_J_per_mol_K": 343, "atoms_Å": "Si 0.000 0.000 0.000; H 0.335 -1.440 0.154; H -1.105 0.331 0.939; H -0.469 0.234 -1.391; Si 1.875 1.305 0.495; H 2.977 0.976 -0.452; H 1.539 2.747 0.331; Si 2.582 0.908 2.688; H 1.488 1.243 3.637; H 2.927 -0.529 2.853; H 3.775 1.728 3.027"}}, {"species": "SiH3SiH2", "spin_in_ωB97M-V": "doublet", "in_PBE0-D3(BJ)": {"bond_lengths_Å": {"Si–H": [1.49], "Si–Si": [2.32]}, "atoms_Å": "Si 0.000 0.000 0.000; H 1.198 0.573 0.671; H -0.711 -0.917 0.932; Si -1.367 1.570 -1.033; H -1.980 2.523 -0.066; H -2.458 0.862 -1.753; H -0.562 2.344 -2.013"}}, {"species": "SiH3", "spin_in_ωB97M-V": "doublet", "in_PBE0-D3(BJ)": {"bond_lengths_Å": {"Si–H": [1.49]}, "atoms_Å": "Si 0.000 0.000 0.000; H 0.449 -0.590 1.287; H 0.640 -0.681 -1.155; H 0.249 1.464 -0.035"}}, {"species": "H", "spin_in_ωB97M-V": "doublet"}, {"species": "SiH3SiHSiH3", "spin_in_ωB97M-V": "doublet", "in_PBE0-D3(BJ)": {"bond_lengths_Å": {"Si–H": [1.49], "Si–Si": [2.32]}, "atoms_Å": "Si 0.000 0.000 0.000; H 0.836 -0.285 -1.196; H 0.873 0.051 1.202; H -0.972 -1.116 0.170; Si -1.054 2.057 -0.237; H -1.905 2.143 -1.458; Si -2.071 2.954 1.651; H -1.112 2.884 2.784; H -2.433 4.375 1.408; H -3.306 2.213 2.031"}}, {"species": "SiH4", "spin_in_ωB97M-V": "singlet", "in_PBE0-D3(BJ)": {"bond_lengths_Å": {"Si–H": [1.48]}, "atoms_Å": "Si 0.000 0.000 0.000; H 0.580 -1.203 -0.647; H -1.401 0.180 -0.455; H 0.023 -0.172 1.474; H 0.798 1.194 -0.371"}}, {"species": "SiH3SiH", "spin_in_ωB97M-V": "singlet", "in_PBE0-D3(BJ)": {"bond_lengths_Å": {"Si–H": [1.49, 1.53], "Si–Si": [2.38]}, "atoms_Å": "Si 0.000 0.000 0.000; H 0.999 0.395 -1.085; Si -1.721 0.284 -1.625; H -1.459 -0.621 -2.783; H -1.687 1.690 -2.124; H -3.097 0.007 -1.132"}}, {"species": "SiH2", "spin_in_ωB97M-V": "singlet", "in_PBE0-D3(BJ)": {"bond_lengths_Å": {"Si–H": [1.52]}, "atoms_Å": "Si 0.000 0.000 0.000; H 1.512 0.040 -0.197; H -0.111 -1.256 -0.858"}}, {"species": "Si2H6", "spin_in_ωB97M-V": "singlet", "in_PBE0-D3(BJ)": {"bond_lengths_Å": {"Si–H": [1.49], "Si–Si": [2.34]}, "atoms_Å": "Si 0.000 0.000 0.000; H -0.915 -0.518 -1.051; H 0.473 -1.143 0.824; H 1.175 0.627 -0.661; Si -1.107 1.563 1.340; H -0.192 2.082 2.391; H -2.282 0.936 2.001; H -1.580 2.706 0.515"}}, {"species": "H2", "spin_in_ωB97M-V": "singlet", "in_PBE0-D3(BJ)": {"bond_lengths_Å": {"H–H": [0.74]}, "atoms_Å": "H 0.000 0.000 0.000; H -0.017 0.678 -0.309"}}, {"species": "SiH3SiSiH3", "spin_in_ωB97M-V": "singlet", "other_low_spins'_electronic_energies_over_it_kJ_per_mol": {"triplet": {"ωB97M-V": 54.9, "PBE0-D3(BJ)": 24.3, "r²SCAN-D4": 12.3, "ωB97M(2)": 46.6}}, "in_PBE0-D3(BJ)": {"bond_lengths_Å": {"Si–H": [1.49, 1.5], "Si–Si": [2.37]}, "atoms_Å": "Si 0.000 0.000 0.000; H -0.855 1.135 0.450; H 1.340 0.149 0.653; H 0.198 0.113 -1.471; Si -0.586 -2.160 0.769; Si -1.494 -1.142 2.702; H -1.616 -2.034 3.887; H -0.890 0.147 3.141; H -2.877 -0.854 2.203"}}], "relaxed_again_in_plane_waves": {"method": "From the same search, relaxed in rev-vdW-DF2 with the spin held, and with vibrations by finite differences. Its entropy is harmonic, at 1 bar, with softer modes raised to 50 cm⁻¹.", "species": [{"species": "Si3H8", "in_rev-vdW-DF2": {"spin": "singlet", "entropy_at_298_K_J_per_mol_K": 350, "wavenumbers_cm⁻¹_(imaginary_as_negative)": "84 92 102 303 375 399 413 446 546 574 685 687 842 857 894 914 915 918 922 2127 2138 2143 2147 2157 2159 2160 2162"}}]}, "notes_on_the_results": {"doubts": ["The DFT code warned of SiH3SiH in r²SCAN-D4 (unstable start), so that method's value is less sure."]}, "run_times": ["search over shapes, conformers and spins, with the learned potential OrbMol-v2, 10 runs (2 to 11 atoms): 11 to 20 s each on 4 vCPUs (AMD EPYC, Intel Xeon).", "rev-vdW-DF2 relaxations and vibrations in plane waves, in the DFT code (11 atoms): 562 s on 8 vCPUs (AMD EPYC).", "single points in four functionals in plane waves, in the DFT code, 18 runs (1 to 11 atoms): 44 to 253 s each on 8 vCPUs (AMD EPYC, Intel Xeon).", "PBE0-D3(BJ) relaxations and vibrations, in the DFT code, 11 runs (1 to 11 atoms): 3 to 77 s each on 4 vCPUs (AMD EPYC).", "single points in four functionals, with PBE0's charges and bond orders, in the DFT code, 15 runs (1 to 11 atoms): 4 to 52 s each on 4 vCPUs (AMD EPYC).", "survey of the ways to fall apart, with the learned potential OrbMol-v2 (11 atoms): 20 s on 4 vCPUs (AMD EPYC).", "CCSD(T) in a triple-zeta basis, and MP2 in a quadruple-zeta one, in the DFT code, 8 runs (7 to 11 atoms): 7 to 31 s each on 8 vCPUs (AMD EPYC).", "CCSD(T) in a triple-zeta basis, and MP2 in a quadruple-zeta one, in the DFT code, 6 runs (1 to 6 atoms): 2 to 7 s each on 4 vCPUs (AMD EPYC).", "search for a saddle point, with the learned potential OrbMol-v2, 6 runs (11 atoms): 45 to 152 s each on 4 vCPUs (AMD EPYC, Intel Xeon).", "PBE0-D3(BJ) saddle search and vibrations, in the DFT code, 3 runs (11 atoms): 51 to 136 s each on 4 vCPUs (AMD EPYC).", "ωB97M-V saddle search, relaxations and vibrations, in the DFT code, 2 runs (11 atoms): 281 to 364 s each on 8 vCPUs (AMD EPYC)."]}